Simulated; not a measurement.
{"series": "Bi through sheets with two chalcogen vacancies, one in each face and as close as they can be", "what_changes": "the sheet", "about": "These values are gathered from the members' own records, and the series may have further members that aren't given here. A pair of members is compared in the methods that have both. The methods disagree on it if two put it in opposite orders, each by more than any stated margin, and it's otherwise too close to tell if one is within that margin. Signs are counted likewise. A percentage is null where the mean size is within the margin. Agreement between methods doesn't show that they're right.", "quantities": [{"quantity": "the barrier for one neutral atom to pass through, from where it lands on the upper face (0 where it falls into the opening; a low one can hide a deep trap, as it leaves out the energy to get away), in eV", "methods_and_checks": ["Plane-wave PAW DFT in our DFT code, on a neutral, free-standing sheet. r²SCAN+rVV10 (in TaS₂ and NbS₂, rev-vdW-DF2) relaxed the minima and paths, which the learned potential PET-MAD-S 1.6 proposed, and the other functionals are single points at its structures. The barriers are unchecked, as we found no measured one for a metal's passage through a known opening. Against related measurements, mostly on supported sheets or bulk crystals, r²SCAN+rVV10 missed two of our marks. Taking a top under the free atom's energy plus 0.3 eV as passable, it gave 4 of 5 reported outcomes (3 of them inferred with DFT's help), but not the only one that was blocked, Au at bilayer silica. For K on graphene it gave a binding 46% (0.46 eV) stronger, and a height just over 7% lower, than those on graphite, against marks of 25% and 7%. It met our marks on 6 bond lengths in graphene's holes (1.2% off on average; 4 are EXAFS fits of N-doped carbon powders) and on adatoms' sites and magnetism (5 of 6 right, but not Co's site). The search can miss a lower path or minimum. A second one, with other random starts and twice the effort, moved 5 of 58 random cases' barriers by over 0.1 eV: one down by 0.4 eV (53%), and four up by 8 to 14%. Another learned potential led DFT to a barrier over 0.1 eV lower in 2 of 27 (by 4 to 5%), and to such a deeper minimum in 1 of 28 (by 7% of its binding). Cells about twice as large moved 10 barriers by 0.05 eV on average (1.5% of their mean, but 45% of the smallest), and their binding energies by up to 7%, though the cases that depend most on the k-mesh weren't among them. In 4 cases VASP, on the same structures, differed by up to 0.02 eV in the barrier (at most 8%) and up to 0.13 eV in the binding energy (29% of that one)."], "members": [{"member": "monolayer 1H-MoSe₂", "r²SCAN+rVV10": 2.47, "HSE06+rVV10": 2.03, "rev-vdW-DF2": 2.55, "RPBE": 2.77}, {"member": "monolayer 1H-MoS₂", "r²SCAN+rVV10": 4.42, "HSE06+rVV10": 3.71, "rev-vdW-DF2": 4.52, "RPBE": 4.92}, {"member": "monolayer 1H-MoTe₂", "note": "In r²SCAN+rVV10 the opening holds the atom 2.3 eV more tightly than the perfect sheet does, so getting away costs more than passing.", "r²SCAN+rVV10": 0.68, "HSE06+rVV10": 0.2, "rev-vdW-DF2": 0.78, "RPBE": 0.85}, {"member": "monolayer 1H-NbS₂", "rev-vdW-DF2": 2.1, "r²SCAN+rVV10": 1.98, "RPBE": 2.37}, {"member": "monolayer 1H-TaS₂", "rev-vdW-DF2": 2.07, "r²SCAN+rVV10": 1.84, "RPBE": 2.45}, {"member": "monolayer 1H-WSe₂", "r²SCAN+rVV10": 3.0, "HSE06+rVV10": 2.86, "rev-vdW-DF2": 3.05, "RPBE": 3.18}, {"member": "monolayer 1H-WS₂", "r²SCAN+rVV10": 5.33, "HSE06+rVV10": 4.91, "rev-vdW-DF2": 5.52, "RPBE": 5.98}, {"member": "monolayer 1T-HfSe₂", "note": "In r²SCAN+rVV10 the opening holds the atom 3.6 eV more tightly than the perfect sheet does, so getting away costs more than passing. The finer k-mesh moved r²SCAN+rVV10's binding energy from 3.25 to 3.88 eV, so it probably depends on the cell's size too. On that mesh the guest leaves a band partly filled, which at this coverage costs an energy that a lone atom wouldn't pay. The finer k-mesh moved r²SCAN+rVV10's barrier from 1.13 to 1.79 eV, so it probably depends on the cell's size too. On that mesh the guest leaves a band partly filled, which at this coverage costs an energy that a lone atom wouldn't pay. ", "r²SCAN+rVV10": 1.79, "HSE06+rVV10": 1.75, "rev-vdW-DF2": 1.4, "RPBE": 1.55}, {"member": "monolayer 1T-PtSe₂", "note": "In r²SCAN+rVV10 the opening holds the atom 3.1 eV more tightly than the perfect sheet does, so getting away costs more than passing. The finer k-mesh moved r²SCAN+rVV10's binding energy from 3.56 to 3.91 eV, so it probably depends on the cell's size too.", "r²SCAN+rVV10": 1.83, "HSE06+rVV10": 1.77, "rev-vdW-DF2": 1.74, "RPBE": 1.75}, {"member": "monolayer 1T-PtS₂", "note": "In r²SCAN+rVV10 the opening holds the atom 2.9 eV more tightly than the perfect sheet does, so getting away costs more than passing. The finer k-mesh moved r²SCAN+rVV10's binding energy from 3.31 to 3.58 eV, so it probably depends on the cell's size too. ", "r²SCAN+rVV10": 2.17, "HSE06+rVV10": 2.06, "rev-vdW-DF2": 2.21, "RPBE": 2.22}, {"member": "monolayer 1T-SnS₂", "r²SCAN+rVV10": 1.92, "HSE06+rVV10": 1.85, "rev-vdW-DF2": 1.9, "RPBE": 1.91}, {"member": "monolayer 1T-TiS₂", "note": "In r²SCAN+rVV10 the cell's moment is 3 μB at the upper landing and 1 at the top, so the barrier assumes that the spin changes freely on the way. ", "r²SCAN+rVV10": 1.41, "HSE06+rVV10": 1.18, "rev-vdW-DF2": 1.38, "RPBE": 1.56}, {"member": "monolayer 1T-ZrS₂", "note": "In r²SCAN+rVV10 the opening holds the atom 2.8 eV more tightly than the perfect sheet does, so getting away costs more than passing. The finer k-mesh moved r²SCAN+rVV10's binding energy from 2.87 to 3.35 eV, so it probably depends on the cell's size too. On that mesh the guest leaves a band partly filled, which at this coverage costs an energy that a lone atom wouldn't pay. The finer k-mesh moved r²SCAN+rVV10's barrier from 1.48 to 2.00 eV, so it probably depends on the cell's size too. On that mesh the guest leaves a band partly filled, which at this coverage costs an energy that a lone atom wouldn't pay. ", "r²SCAN+rVV10": 2.0, "HSE06+rVV10": 1.93, "rev-vdW-DF2": 1.65, "RPBE": 1.79}], "agreement": {"margin": 0.1, "all methods": {"on_each_member's_sign": {"agree": 13, "disagree": 0}, "on_each_pair's_order": {"agree": 61, "disagree": 3, "too_close_to_tell": 14}}, "rev-vdW-DF2 against r²SCAN+rVV10": {"on_each_member's_sign": {"agree": 13, "disagree": 0}, "on_each_pair's_order": {"agree": 66, "disagree": 1, "too_close_to_tell": 11}, "mean_difference": 0.00231, "mean_absolute_difference_as_percent_of_the_mean_size": 5.8, "mean_absolute_difference_in_changes_between_members_as_percent_of_their_mean_size": 15.7}, "RPBE against r²SCAN+rVV10": {"on_each_member's_sign": {"agree": 13, "disagree": 0}, "on_each_pair's_order": {"agree": 64, "disagree": 3, "too_close_to_tell": 11}, "mean_difference": 0.189, "mean_absolute_difference_as_percent_of_the_mean_size": 11.5, "mean_absolute_difference_in_changes_between_members_as_percent_of_their_mean_size": 26.7}, "HSE06+rVV10 against r²SCAN+rVV10": {"on_each_member's_sign": {"agree": 11, "disagree": 0}, "on_each_pair's_order": {"agree": 49, "disagree": 0, "too_close_to_tell": 6}, "mean_difference": -0.252, "mean_absolute_difference_as_percent_of_the_mean_size": 10.3, "mean_absolute_difference_in_changes_between_members_as_percent_of_their_mean_size": 17.2}}}, {"quantity": "the atom's binding energy in the deepest minimum that was found at the opening with the sheet's atoms in their places, from the free atom (positive where it binds), in eV", "methods_and_checks": ["Plane-wave PAW DFT in our DFT code, on a neutral, free-standing sheet. r²SCAN+rVV10 (in TaS₂ and NbS₂, rev-vdW-DF2) relaxed the minima and paths, which the learned potential PET-MAD-S 1.6 proposed, and the other functionals are single points at its structures. The barriers are unchecked, as we found no measured one for a metal's passage through a known opening. Against related measurements, mostly on supported sheets or bulk crystals, r²SCAN+rVV10 missed two of our marks. Taking a top under the free atom's energy plus 0.3 eV as passable, it gave 4 of 5 reported outcomes (3 of them inferred with DFT's help), but not the only one that was blocked, Au at bilayer silica. For K on graphene it gave a binding 46% (0.46 eV) stronger, and a height just over 7% lower, than those on graphite, against marks of 25% and 7%. It met our marks on 6 bond lengths in graphene's holes (1.2% off on average; 4 are EXAFS fits of N-doped carbon powders) and on adatoms' sites and magnetism (5 of 6 right, but not Co's site). The search can miss a lower path or minimum. A second one, with other random starts and twice the effort, moved 5 of 58 random cases' barriers by over 0.1 eV: one down by 0.4 eV (53%), and four up by 8 to 14%. Another learned potential led DFT to a barrier over 0.1 eV lower in 2 of 27 (by 4 to 5%), and to such a deeper minimum in 1 of 28 (by 7% of its binding). Cells about twice as large moved 10 barriers by 0.05 eV on average (1.5% of their mean, but 45% of the smallest), and their binding energies by up to 7%, though the cases that depend most on the k-mesh weren't among them. In 4 cases VASP, on the same structures, differed by up to 0.02 eV in the barrier (at most 8%) and up to 0.13 eV in the binding energy (29% of that one)."], "members": [{"member": "monolayer 1H-MoSe₂", "r²SCAN+rVV10": 2.58, "HSE06+rVV10": 3.13, "rev-vdW-DF2": 2.77, "RPBE": 1.77}, {"member": "monolayer 1H-MoS₂", "r²SCAN+rVV10": 2.57, "HSE06+rVV10": 3.11, "rev-vdW-DF2": 2.79, "RPBE": 1.77}, {"member": "monolayer 1H-MoTe₂", "r²SCAN+rVV10": 2.71, "HSE06+rVV10": 3.26, "RPBE": 1.94}, {"member": "monolayer 1H-NbS₂", "rev-vdW-DF2": 3.4, "r²SCAN+rVV10": 2.99, "RPBE": 2.41}, {"member": "monolayer 1H-TaS₂", "rev-vdW-DF2": 3.32, "r²SCAN+rVV10": 2.94, "RPBE": 2.32}, {"member": "monolayer 1H-WSe₂", "r²SCAN+rVV10": 2.29, "HSE06+rVV10": 2.79, "rev-vdW-DF2": 2.47, "RPBE": 1.48}, {"member": "monolayer 1H-WS₂", "note": "In r²SCAN+rVV10 a minimum with an atom of the sheet out of its place lies 0.32 eV deeper.", "r²SCAN+rVV10": 2.26, "HSE06+rVV10": 2.74, "rev-vdW-DF2": 2.46, "RPBE": 1.45}, {"member": "monolayer 1T-HfSe₂", "note": "The finer k-mesh moved r²SCAN+rVV10's binding energy from 3.25 to 3.88 eV, so it probably depends on the cell's size too. On that mesh the guest leaves a band partly filled, which at this coverage costs an energy that a lone atom wouldn't pay. The finer k-mesh moved r²SCAN+rVV10's barrier from 1.13 to 1.79 eV, so it probably depends on the cell's size too. On that mesh the guest leaves a band partly filled, which at this coverage costs an energy that a lone atom wouldn't pay. ", "r²SCAN+rVV10": 3.88, "HSE06+rVV10": 4.27, "rev-vdW-DF2": 3.73, "RPBE": 2.81}, {"member": "monolayer 1T-PtSe₂", "note": "The finer k-mesh moved r²SCAN+rVV10's binding energy from 3.56 to 3.91 eV, so it probably depends on the cell's size too.", "r²SCAN+rVV10": 3.91, "HSE06+rVV10": 4.24, "rev-vdW-DF2": 3.85, "RPBE": 2.82}, {"member": "monolayer 1T-PtS₂", "note": "The finer k-mesh moved r²SCAN+rVV10's binding energy from 3.31 to 3.58 eV, so it probably depends on the cell's size too. ", "r²SCAN+rVV10": 3.58, "HSE06+rVV10": 3.97, "rev-vdW-DF2": 3.54, "RPBE": 2.52}, {"member": "monolayer 1T-SnS₂", "r²SCAN+rVV10": 1.95, "HSE06+rVV10": 2.09, "rev-vdW-DF2": 2.31, "RPBE": 1.38}, {"member": "monolayer 1T-TiS₂", "r²SCAN+rVV10": 1.96, "HSE06+rVV10": 2.15, "rev-vdW-DF2": 2.31, "RPBE": 1.38}, {"member": "monolayer 1T-ZrS₂", "note": "The finer k-mesh moved r²SCAN+rVV10's binding energy from 2.87 to 3.35 eV, so it probably depends on the cell's size too. On that mesh the guest leaves a band partly filled, which at this coverage costs an energy that a lone atom wouldn't pay. The finer k-mesh moved r²SCAN+rVV10's barrier from 1.48 to 2.00 eV, so it probably depends on the cell's size too. On that mesh the guest leaves a band partly filled, which at this coverage costs an energy that a lone atom wouldn't pay. ", "r²SCAN+rVV10": 3.35, "HSE06+rVV10": 3.77, "rev-vdW-DF2": 3.32, "RPBE": 2.38}]}]}